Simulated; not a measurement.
{"material": "amorphous AlGaO₃ on GaAs", "family": "amorphous insulators on silicon, germanium and other cubic channels", "design": {"channel": "GaAs", "host": "Al", "guest": "Ga", "share": 0.5, "nitrogen": 0}, "what": "one cell of amorphous AlGaO₃", "formula": "Al25Ga25O75", "method": "Quenched from the melt with the learned potential PET-MAD, which also gave the vibrations, and relaxed with its cell in r²SCAN (our DFT code). The gap with vibrations is from one snapshot, so its difference from the gap at rest is noisy. A gap is at Γ. It passes over one filled level for every 20 anions, and up to as many empty ones that are spread over fewer than ten atoms. The optical permittivity is from r²SCAN in VASP.", "check_against_measurements": {"summary": "This method failed its check, against internal photoemission from one group on 12 channels and photoemission from seven groups on silicon. Between channels, a change in the insulator's conduction edge over the channel's valence edge was 0.68 eV off (root mean square), where 0.5 was allowed and predicting no change gives 0.70. A change of insulator was 0.69 eV off for electrons, against 0.64, and 0.87 for holes, against 0.92. Without silica, both were about twice as far off as predicting no change. Against internal photoemission, the conduction edges of insulators other than silica lay 0.5 eV too low on silicon, on average, and 0.5 eV too high on germanium. Barriers for holes were 0.7 eV too high on average, and Al₂O₃'s and HfO₂'s on silicon 0.9 to 2.3 eV too high. Nine of the alloy channels weren't compared, SiGe among them. The channel's gap, which the barrier for electrons subtracts, is unchecked, as are the density, the permittivity and the bonds.", "properties": {}}, "caveats": ["By our own rule, a cell is partly crystallised if its cations' strongest Bragg peak is over half a perfect crystal's. Glassy ones have 0.15 to 0.4 of it, and some lie between.", "The hybrid's gaps of these glasses can miss those of real films by about 2 eV either way. Silica's is 9.9 eV against a measured 8.9 (Afanas'ev and Stesmans, 2000)."], "quench_ps": 15.0, "partly_crystallised": false, "density_g_cm3": 3.989, "optical_permittivity_zz": 2.948, "gap_ev": {"r2scan": 3.055, "hse06": 4.183, "dielectric_dependent_pbe0": 5.824, "dielectric_dependent_pbe0_with_vibrations": 5.616}, "cations": {"Al": {"anions_around": 4.56, "median_bond_angstrom": 1.802}, "Ga": {"anions_around": 4.48, "median_bond_angstrom": 1.89}}, "largest_force_left_ev_angstrom": 0.046, "structure_from_learned_potential": {"lattice_angstrom": [[11.483, 0.0, 0.0], [0.0, 11.483, 0.0], [0.0, 0.0, 11.483]], "sites_fractional": [["O", 0.6265, 0.1013, 0.8605], ["O", 0.8558, 0.3424, 0.5686], ["O", 0.0911, 0.4637, 0.4514], ["O", 0.275, 0.6126, 0.5908], ["Al", 0.4224, 0.5967, 0.6433], ["Ga", 0.2329, 0.0285, 0.22], ["Al", 0.3808, 0.9576, 0.412], ["Al", 0.9461, 0.4021, 0.2263], ["O", 0.4729, 0.7088, 0.1907], ["O", 0.7202, 0.172, 0.6089], ["Ga", 0.777, 0.661, 0.9035], ["Ga", 0.9686, 0.4652, 0.5677], ["Ga", 0.8952, 0.2, 0.1119], ["O", 0.6814, 0.7138, 0.5209], ["O", 0.0106, 0.5635, 0.6899], ["O", 0.005, 0.1315, 0.642], ["O", 0.9059, 0.6102, 0.5071], ["Al", 0.3713, 0.5858, 0.1815], ["Al", 0.1543, 0.864, 0.3903], ["Al", 0.3373, 0.96, 0.9832], ["O", 0.629, 0.3192, 0.7685], ["Ga", 0.423, 0.3342, 0.6219], ["Al", 0.6509, 0.2494, 0.9226], ["Al", 0.8074, 0.0568, 0.9205], ["O", 0.3866, 0.0182, 0.8542], ["Al", 0.6195, 0.5916, 0.4511], ["Ga", 0.8724, 0.1756, 0.5661], ["Al", 0.2874, 0.1864, 0.4031], ["O", 0.4676, 0.5959, 0.4768], ["O", 0.6965, 0.6132, 0.3159], ["O", 0.3153, 0.3233, 0.4983], ["O", 0.5207, 0.7141, 0.6694], ["O", 0.8587, 0.8102, 0.8816], ["Al", 0.8053, 0.8674, 0.7367], ["O", 0.514, 0.9006, 0.4475], ["Ga", 0.0352, 0.2517, 0.7506], ["O", 0.1388, 0.2067, 0.4622], ["O", 0.5503, 0.3015, 0.532], ["Al", 0.2122, 0.687, 0.7174], ["Ga", 0.3154, 0.5286, 0.9118], ["O", 0.0602, 0.194, 0.0938], ["O", 0.8191, 0.019, 0.7751], ["O", 0.4694, 0.4646, 0.6977], ["Al", 0.1655, 0.3471, 0.5167], ["Al", 0.9103, 0.919, 0.4664], ["Ga", 0.1086, 0.5554, 0.3155], ["Ga", 0.9462, 0.7075, 0.6347], ["O", 0.356, 0.6313, 0.7951], ["Ga", 0.2597, 0.2878, 0.8773], ["O", 0.0808, 0.7739, 0.0725], ["O", 0.1434, 0.652, 0.8623], ["O", 0.0922, 0.7767, 0.6686], ["O", 0.314, 0.8116, 0.9598], ["O", 0.7124, 0.652, 0.0481], ["O", 0.5352, 0.2329, 0.0197], ["O", 0.8764, 0.0698, 0.4412], ["O", 0.2791, 0.6017, 0.0547], ["O", 0.1074, 0.9318, 0.255], ["Ga", 0.6564, 0.0641, 0.708], ["O", 0.6923, 0.4019, 0.9491], ["Ga", 0.4492, 0.3505, 0.0674], ["Al", 0.1754, 0.2833, 0.1501], ["Ga", 0.4213, 0.7848, 0.8202], ["O", 0.6613, 0.1471, 0.3796], ["O", 0.8851, 0.2698, 0.282], ["O", 0.2364, 0.0242, 0.4151], ["O", 0.2225, 0.0399, 0.6534], ["Al", 0.581, 0.4522, 0.8403], ["O", 0.8882, 0.8178, 0.3502], ["O", 0.719, 0.9681, 0.01], ["O", 0.4441, 0.4557, 0.1809], ["O", 0.6739, 0.5059, 0.5729], ["O", 0.1039, 0.9315, 0.8807], ["O", 0.6657, 0.9083, 0.6722], ["Ga", 0.1619, 0.9109, 0.7351], ["O", 0.953, 0.357, 0.84], ["O", 0.4224, 0.1168, 0.4211], ["O", 0.2918, 0.8151, 0.4384], ["Ga", 0.6411, 0.6876, 0.1771], ["Al", 0.7984, 0.1479, 0.3279], ["O", 0.0606, 0.9352, 0.4905], ["O", 0.8962, 0.3687, 0.0882], ["Al", 0.6741, 0.6361, 0.6674], ["O", 0.9413, 0.5495, 0.2762], ["O", 0.349, 0.2489, 0.7441], ["O", 0.9438, 0.0276, 0.9915], ["O", 0.0917, 0.7249, 0.3254], ["Ga", 0.3234, 0.6597, 0.4395], ["Al", 0.7664, 0.9328, 0.1496], ["Al", 0.0129, 0.812, 0.2161], ["O", 0.8018, 0.7022, 0.721], ["Ga", 0.9706, 0.8616, 0.9805], ["Al", 0.8461, 0.4051, 0.9499], ["Al", 0.1966, 0.7204, 0.9918], ["Al", 0.4872, 0.8693, 0.1877], ["O", 0.105, 0.405, 0.2179], ["O", 0.8172, 0.0731, 0.196], ["O", 0.6533, 0.5828, 0.8118], ["Ga", 0.5802, 0.8304, 0.5646], ["Al", 0.1228, 0.0714, 0.5351], ["O", 0.1935, 0.4353, 0.8617], ["O", 0.2982, 0.8232, 0.7215], ["Ga", 0.6862, 0.3444, 0.6159], ["O", 0.8824, 0.8596, 0.6016], ["O", 0.2739, 0.5855, 0.3058], ["O", 0.9001, 0.5512, 0.9223], ["O", 0.6424, 0.8556, 0.2062], ["O", 0.0936, 0.3578, 0.6476], ["Al", 0.5572, 0.1529, 0.4857], ["Ga", 0.5726, 0.9702, 0.9424], ["O", 0.2283, 0.0332, 0.0583], ["O", 0.5588, 0.8296, 0.8742], ["O", 0.4503, 0.4453, 0.9291], ["Ga", 0.8519, 0.6582, 0.3651], ["O", 0.2854, 0.3018, 0.038], ["O", 0.4689, 0.9588, 0.0638], ["Ga", 0.0388, 0.5127, 0.8394], ["Ga", 0.0957, 0.0793, 0.9724], ["Ga", 0.3696, 0.0882, 0.7158], ["O", 0.8893, 0.8441, 0.1299], ["O", 0.3684, 0.9384, 0.2566], ["O", 0.2511, 0.1904, 0.251], ["O", 0.1394, 0.1824, 0.8541], ["O", 0.5073, 0.0863, 0.6306], ["O", 0.7999, 0.203, 0.9693]]}, "structure_after_r2scan": {"lattice_angstrom": [[11.354, -0.144, 0.019], [-0.144, 11.41, 0.057], [0.019, 0.057, 11.627]], "sites_fractional": [["O", 0.6264, 0.0995, 0.8607], ["O", 0.8573, 0.3419, 0.5687], ["O", 0.0932, 0.4638, 0.4494], ["O", 0.2711, 0.6143, 0.5922], ["Al", 0.4181, 0.5957, 0.6459], ["Ga", 0.2397, 0.0323, 0.2172], ["Al", 0.3868, 0.9623, 0.4122], ["Al", 0.9473, 0.4048, 0.2207], ["O", 0.4713, 0.7079, 0.1909], ["O", 0.7168, 0.1673, 0.6035], ["Ga", 0.7738, 0.6574, 0.9084], ["Ga", 0.9732, 0.4669, 0.5671], ["Ga", 0.8964, 0.2012, 0.1103], ["O", 0.681, 0.7165, 0.5229], ["O", 0.0149, 0.5649, 0.6882], ["O", 0.0039, 0.1308, 0.6381], ["O", 0.9093, 0.6111, 0.5059], ["Al", 0.369, 0.5829, 0.181], ["Al", 0.1584, 0.8671, 0.3894], ["Al", 0.3345, 0.9572, 0.9819], ["O", 0.6307, 0.3175, 0.7672], ["Ga", 0.4246, 0.3337, 0.6218], ["Al", 0.6476, 0.2467, 0.9235], ["Al", 0.8075, 0.0587, 0.9194], ["O", 0.385, 0.0167, 0.8543], ["Al", 0.6196, 0.5915, 0.456], ["Ga", 0.8715, 0.174, 0.5617], ["Al", 0.2907, 0.1879, 0.4028], ["O", 0.466, 0.5943, 0.481], ["O", 0.6945, 0.6128, 0.3203], ["O", 0.318, 0.3249, 0.4984], ["O", 0.5194, 0.7137, 0.6706], ["O", 0.8543, 0.8093, 0.884], ["Al", 0.8064, 0.8684, 0.7373], ["O", 0.5218, 0.9112, 0.4521], ["Ga", 0.0348, 0.2501, 0.7473], ["O", 0.1398, 0.2055, 0.4604], ["O", 0.5535, 0.3043, 0.534], ["Al", 0.2055, 0.685, 0.7181], ["Ga", 0.3145, 0.5263, 0.9143], ["O", 0.0622, 0.194, 0.0946], ["O", 0.8208, 0.0211, 0.7764], ["O", 0.4692, 0.4645, 0.6995], ["Al", 0.1666, 0.3467, 0.5142], ["Al", 0.9084, 0.9185, 0.4638], ["Ga", 0.1092, 0.5566, 0.3145], ["Ga", 0.9443, 0.7095, 0.6321], ["O", 0.3515, 0.6279, 0.795], ["Ga", 0.2603, 0.2888, 0.8763], ["O", 0.0789, 0.7708, 0.0741], ["O", 0.1379, 0.6512, 0.8638], ["O", 0.0892, 0.7801, 0.6715], ["O", 0.3109, 0.8081, 0.9595], ["O", 0.7133, 0.6505, 0.0543], ["O", 0.534, 0.2275, 0.0234], ["O", 0.8748, 0.0698, 0.4373], ["O", 0.276, 0.5971, 0.0551], ["O", 0.1128, 0.9333, 0.2541], ["Ga", 0.6543, 0.0632, 0.7095], ["O", 0.6884, 0.4001, 0.9474], ["Ga", 0.4501, 0.3473, 0.0667], ["Al", 0.1773, 0.2859, 0.1508], ["Ga", 0.4184, 0.7819, 0.8219], ["O", 0.6631, 0.1603, 0.3768], ["O", 0.8887, 0.2724, 0.2794], ["O", 0.2404, 0.0241, 0.4173], ["O", 0.2204, 0.0402, 0.6544], ["Al", 0.5788, 0.4496, 0.8369], ["O", 0.8881, 0.8172, 0.3492], ["O", 0.7186, 0.969, 0.0108], ["O", 0.4418, 0.4537, 0.1772], ["O", 0.6763, 0.5082, 0.577], ["O", 0.1035, 0.9315, 0.8842], ["O", 0.6632, 0.9066, 0.6782], ["Ga", 0.1615, 0.9114, 0.7399], ["O", 0.95, 0.354, 0.8345], ["O", 0.4274, 0.1224, 0.4212], ["O", 0.296, 0.8156, 0.4377], ["Ga", 0.6412, 0.6866, 0.1813], ["Al", 0.8, 0.1505, 0.3251], ["O", 0.0601, 0.934, 0.4863], ["O", 0.8993, 0.3699, 0.0838], ["Al", 0.673, 0.6382, 0.6697], ["O", 0.9405, 0.5494, 0.2754], ["O", 0.3494, 0.2488, 0.7451], ["O", 0.9427, 0.0292, 0.9909], ["O", 0.0938, 0.7259, 0.3243], ["Ga", 0.3231, 0.659, 0.4412], ["Al", 0.7675, 0.9343, 0.1482], ["Al", 0.0154, 0.813, 0.2155], ["O", 0.8043, 0.7031, 0.72], ["Ga", 0.9691, 0.8611, 0.9818], ["Al", 0.8438, 0.3975, 0.9465], ["Al", 0.1919, 0.7147, 0.9929], ["Al", 0.4869, 0.8689, 0.1865], ["O", 0.1075, 0.4088, 0.2147], ["O", 0.816, 0.0756, 0.1948], ["O", 0.6508, 0.5848, 0.814], ["Ga", 0.58, 0.8315, 0.5664], ["Al", 0.1232, 0.0696, 0.5351], ["O", 0.191, 0.4336, 0.8606], ["O", 0.2964, 0.8228, 0.7248], ["Ga", 0.6899, 0.3457, 0.6172], ["O", 0.8802, 0.8643, 0.6004], ["O", 0.276, 0.5852, 0.3068], ["O", 0.8956, 0.547, 0.9182], ["O", 0.6429, 0.8558, 0.2071], ["O", 0.0957, 0.3574, 0.6444], ["Al", 0.5636, 0.1558, 0.4876], ["Ga", 0.5722, 0.9657, 0.9428], ["O", 0.23, 0.0336, 0.0579], ["O", 0.5575, 0.8236, 0.8783], ["O", 0.448, 0.4398, 0.9268], ["Ga", 0.8538, 0.6564, 0.3651], ["O", 0.2844, 0.3003, 0.036], ["O", 0.4667, 0.955, 0.0624], ["Ga", 0.0353, 0.5111, 0.8374], ["Ga", 0.0969, 0.0811, 0.974], ["Ga", 0.3684, 0.0881, 0.7175], ["O", 0.8908, 0.8475, 0.1313], ["O", 0.3742, 0.943, 0.2585], ["O", 0.2547, 0.1942, 0.2513], ["O", 0.1369, 0.1824, 0.8529], ["O", 0.5051, 0.0865, 0.6321], ["O", 0.8001, 0.2061, 0.9673]]}, "run_times": ["r²SCAN and HSE06 on the channel's crystal in our DFT code (8 atoms): 46 s on 16 vCPUs (Intel Xeon).", "melt, quench and vibrations of the glass with PET-MAD, 6 runs (125 atoms): 2,563 to 3,198 s each on 4 vCPUs (AMD EPYC).", "r²SCAN relaxation of the glass in our DFT code, 6 runs (125 atoms): 83 to 258 s each on 16 vCPUs (AMD EPYC).", "levels of the glass in our DFT code, once with HSE06 and twice with dielectric-dependent PBE0, 6 runs (125 atoms): 264 to 330 s each on 16 vCPUs (AMD EPYC).", "melt and quench of the insulator on the channel with PET-MAD, 10 runs (255 atoms): 643 to 1,716 s each on 16 vCPUs (AMD EPYC, Intel Xeon).", "r²SCAN relaxation of the stack in our DFT code, 10 runs (255 atoms): 198 to 668 s each on 16 vCPUs (AMD EPYC, Intel Xeon)."]}